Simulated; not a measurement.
{"formula": "HgAl2S4", "space_group": "Fd-3m", "property": "lattice thermal conductivity", "of": {"temperature_K": 600}, "method": {"name": "the phonons' Boltzmann equation with three-phonon, four-phonon and isotope scattering, and wave-like tunnelling between branches, on forces from r²SCAN", "program": "The DFT code, phono3py 4.13 and FourPhonon 1.3, with our own scripts for the force constants", "known_error": "In our test of r²SCAN near 300 K on 7 crystals with such strongly damped phonons, it was typically a factor of 1.4 from the measured value, and mostly too low."}, "notes": ["The crystal is taken as perfectly ordered, and any mixing of its elements on one kind of site, as in a solid solution, would usually lower the conductivity, and greatly if their masses differ widely.", "The conductivity is a mean over directions, for the perfect lattice as it is at 0 K, whether or not that survives to this temperature.", "The force constants were fitted to the forces in 44 randomly displaced supercells, with Born charges found by perturbation theory with r²SCAN.", "The strongest bonds set the cubic forces' share, which says little of a loosely held atom.", "The carriers' medians are weighted by the heat that each mode carries, and that of the free path needn't be the product of the other two. These medians follow whichever modes still carry the heat, so more scattering can raise them.", "Branches are counted from the lowest at each wavevector.", "The phonons' mesh has 729 wavevectors, and a listed mode's share of the heat is that of all its equivalent wavevectors together. The modes nearest Γ also stand for the longer waves that the mesh misses, so their shares, and those of the lowest frequencies, depend on the mesh.", "Tunnelling between branches is in the conductivity, and is left out of the shares of the heat and of the medians.", "Wavevectors q are in the reciprocal axes of the conventional cell.", "The values leave out spin–orbit coupling.", "The remaining notes are on the crystal's structure and ground state.", "A real form can lie above another if it is made at high pressure or temperature. DFT can also misrank two forms, as r²SCAN puts rutile above anatase, and hcp Co above bcc.", "The gap in r²SCAN is typically 20 to 30% too narrow, by our tests."], "caution": "Some of these results are doubtful; see the notes after them.", "values": {"conductivity_W_per_m_K": 2.0, "isotopically_pure_conductivity_W_per_m_K": 2.0, "conductivity_in_100_nm_grains_W_per_m_K": 1.7, "frequency_below_which_heat_is_carried_in_100_nm_grains_cm-1": {"50%": 123, "90%": 243}, "percent_of_heat_by_the_lowest_three_branches_in_100_nm_grains": 39, "lattice_thermal_diffusivity_mm2_per_s": 0.97, "isochoric_heat_capacity_MJ_per_m3_K": 2.04, "heat_carriers": {"median_free_path_nm": 5.0, "median_speed_km_per_s": 2.5, "median_lifetime_ps": 2.3, "percent_of_heat_capacity_that_carries_half_the_heat": 1.9}, "frequency_below_which_heat_is_carried_cm-1": {"50%": 61, "90%": 233}, "percent_of_heat_by_frequency_cm-1": {"0 to 50": 48, "50 to 100": 5, "100 to 150": 15, "150 to 200": 17, "200 to 250": 8, "250 to 300": 3, "over 300": 4}, "percent_of_heat_by_branch": {"1": 18, "2": 16, "3": 16, "4": 0, "5": 0, "6": 0, "7 to 42": 50}, "modes_that_carry_the_most_heat": [{"branch": 3, "at": "q = (1/9, 1/9, 1/9)", "equivalent_wavevectors": 8, "frequency_cm-1": 34, "speed_km_per_s": 4.6, "lifetime_ps": 22, "percent_of_heat": 9.5}, {"branch": 3, "at": "q = (2/9, 0, 0)", "equivalent_wavevectors": 6, "frequency_cm-1": 33, "speed_km_per_s": 4.1, "lifetime_ps": 19, "percent_of_heat": 4.5}, {"branch": 1, "at": "q = (2/9, 0, 0)", "equivalent_wavevectors": 6, "frequency_cm-1": 23, "speed_km_per_s": 2.8, "lifetime_ps": 33, "percent_of_heat": 3.6}, {"branch": 2, "at": "q = (2/9, 0, 0)", "equivalent_wavevectors": 6, "frequency_cm-1": 23, "speed_km_per_s": 2.8, "lifetime_ps": 33, "percent_of_heat": 3.6}, {"branch": 1, "at": "q = (1/3, 1/9, 1/9)", "equivalent_wavevectors": 24, "frequency_cm-1": 29, "speed_km_per_s": 2.5, "lifetime_ps": 12, "percent_of_heat": 3.3}, {"branch": 1, "at": "q = (1/9, 1/9, 1/9)", "equivalent_wavevectors": 8, "frequency_cm-1": 15, "speed_km_per_s": 2.2, "lifetime_ps": 30, "percent_of_heat": 3.1}, {"branch": 2, "at": "q = (1/9, 1/9, 1/9)", "equivalent_wavevectors": 8, "frequency_cm-1": 15, "speed_km_per_s": 2.2, "lifetime_ps": 30, "percent_of_heat": 3.1}, {"branch": 2, "at": "q = (2/9, 2/9, 0)", "equivalent_wavevectors": 12, "frequency_cm-1": 31, "speed_km_per_s": 2.4, "lifetime_ps": 18, "percent_of_heat": 2.5}], "heat_capacity_weighted_anharmonic_linewidth_percent_of_frequency": 5.3, "cubic_forces_at_classical_thermal_displacements_percent_of_harmonic": 23, "four_phonon_percent_of_heat_carrying_phonons_scattering": 14, "tunnelling_percent_of_conductivity": 25}, "structure": {"origin_choice": 2, "cell": {"a": 10.318}, "sites": [["Hg", "8a", 0.125, 0.125, 0.125], ["Al", "16d", 0.5, 0.5, 0.5], ["S", "32e", 0.265, 0.265, 0.265]], "relaxed_in": "r²SCAN", "starting_structure": "a calculated one from the Materials Project"}, "ground_state": {"method": "r²SCAN", "program": "dft", "energy_above_hull_meV_per_atom": 19, "magnetic_order": "none"}, "notes_on_the_results": {"notes": ["The conductivity would be 12% higher without four-phonon scattering, and 1% higher in the relaxation-time approximation.", "Our own correction for the longest sound waves, which phono3py's mesh samples poorly, gives 9% of the conductivity.", "The grains' walls are taken to scatter every phonon. The conductivity in grains includes 0.49 W/(m K) of tunnelling, which was calculated again with the walls' scattering added to the modes' widths.", "Tunnelling isn't calculated again for the mean values without four-phonon scattering and with one isotope of each element, but is held at 0.50 W/(m K).", "By the fitted force constants, the lowest optical mode at Γ is 66 cm⁻¹, with 97% of its kinetic energy on Hg; and the lowest mode of the waves that double the cell, at L, is 43 cm⁻¹, moving the atoms mostly across the wavevector, with 79% of its kinetic energy on Hg and 14% on S. A mode can be low because its atoms are heavy, so these shares needn't show which atom is held most loosely.", "At 600 K its phonons are strongly damped. Heat then also shifts their frequencies, which is left out, and can change the value by a third or more.", "A separate calculation of its harmonic spectrum, by frozen waves, found no imaginary mode at its own wavevectors.", "The remaining notes are on the crystal's structure and ground state.", "The crystal lies 19 meV per atom above another structure of this formula, a measured one (COD 1537365) in space group I-4."]}, "run_times": {"this_property": ["Drawing of randomly displaced supercells: 1 s on 4 vCPUs (AMD EPYC).", "r²SCAN single point, 48 runs: from 6 s (42 atoms, 9 k-points) to 20 s (42 atoms, 32 k-points) on 16 vCPUs (AMD EPYC), summing to 9.6 min.", "r²SCAN DFPT permittivity and Born charges with their ground state (14 atoms, 4×4×4 k-mesh, further k-points of its own for the field's response): 14 s on 16 vCPUs (AMD EPYC).", "phono3py and FourPhonon, phonon Boltzmann transport with three-phonon scattering and randomly sampled four-phonon processes, after a fit of force constants to given forces (14 atoms, 729 three-phonon q-points): 96 s on 16 vCPUs (AMD EPYC).", "Together these used 3.0 vCPU-hours."]}}